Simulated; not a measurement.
{"film": "amorphous In–Zn oxide (In:Zn = 1:3)", "defect": "one Cl in place of an O", "method": "Plane-wave PAW DFT in our DFT code, at the one k-point (¼, ¼, ¼) and at the film's own fixed lattice. r²SCAN found the structures, with the middle of a smooth cutoff at 330 eV in the searches and then at 540 eV. HSE06, DD-PBE0 and HISS are single points at those structures, at 510 eV. DD-PBE0 has 1/ε∞ = 0.252 of exact exchange, by the film's calculated ε∞, and HISS is a double range-separated hybrid. An even number of electrons was relaxed without spin, and then tested for a lower magnetic state in r²SCAN, but not in the hybrids. \"HSE06, relaxed\" is no single point, but has each structure converged again in HSE06. At each charge DFT relaxed starting structures about the site. Where a first round of those gave a form of the wanted sort, with an even number of electrons, a learned potential proposed more. The lowest form of that sort was taken, which needn't be the lowest in the cell. Where hops were searched, it then settled, step by step, into any lower minimum that it reaches with its charge kept, either over less than 0.2 eV or, if that minimum is no hop away, by a way no higher than its lowest hop. The film wasn't annealed about it. At +1 it's the ion Cl⁻ at the chosen O's site, or within 2.5 Å of it. At −1, r²SCAN searched for a form that traps two further electrons on metals, of which one lies within 4.2 Å of that site or of the ion. Where there is none, or the level (+1/−1) lies over the conduction edge, it's a shallow donor as far as this search shows, and any such trap is at most metastable. Its starts had the ion at or beside its site, so that form and level are for an ion that has had no time to diffuse away. Parting into a neutral vacancy and a distant ion is often lower, and is estimated apart, where both were calculated. That adds the vacancy's formation energy to that of the added ion that is its cell's lowest in r²SCAN, with no interaction or barrier. Charge 0 wasn't searched, since all three traps of one electron that we tested gave it to the band in a larger cell. A formation energy has the Fermi level at the same method's conduction edge, counts Cl from ½Cl₂ and O from ½O₂ at rest, and has Kumagai and Oba's correction for a charge's images. A level (q/q′) is the Fermi level at which those charges' lowest forms tie. Unless they say otherwise, levels are counted from the same method's conduction edge in the perfect cell, with its atoms at rest, so a positive one is in the band. The valence edge is that cell's highest filled level, and a level under it means that the holes would rather be in the band. Two charges' forms may lie at different places, and what is calculated from both then includes the energy of that move. A site that has no such form, as one that traps nothing, has no value. Two sites that lead to one form count once. Each quantity is over the sites that have it in all the methods shown, if there are at least four, and a method that lacks over a fifth of its sites isn't shown. Any groups are by the metals about the defect's anion, or for a level or a filling about the O that was taken out.", "film's_making": "The film is modelled by 7 cubic, periodic and stoichiometric cells of 153 atoms, with no surface and no hydrogen of their own. A learned potential cooled each from a melt, at 30 K/ps from 1,900 to 700 K, at no pressure. Most compositions were cooled more slowly, but those like this one then tend to crystallise. 3 more of this film's cells were dropped for beginning to crystallise. r²SCAN relaxed the cells to zero pressure, though a cube keeps a shear stress of about 1 GPa, and aged them: it put a vacancy (neutral, and +2) or a proton at each O, or a hydride beside each metal atom, relaxed, undid that and relaxed again, and kept any form that was over 0.04 eV lower with no O–O or metal–metal bond. A wider search can still find lower ones. A sputtered or ALD film isn't made so, and its structure may differ.", "known_errors": {"levels": "At 30 sites of ten such defects in three compositions, r²SCAN's search was repeated with up to twice the starts and other random shakes. Of their 55 forms, 51 kept their energy within 0.05 eV. The other four differed by 0.3 to 0.5 eV (20 to 35% of r²SCAN's mean gap), two each way, so a search can miss a lower form. The two that fell were among the five traps beside F or Cl, so the level (+1/−1) may well be too high, there by 0.15 eV. In cells four times as large, relaxed again in r²SCAN at the lower cutoff and with no new search, 55 formation energies moved by 0.13 eV, and 39 levels by 0.12 (root mean squares; both about 9% of that gap). Those of charged added O, of two holes and of two trapped electrons moved by up to 0.5. At the same structures, 16 r²SCAN levels differed in VASP by 0.04 eV, and 47 formation energies by 0.08 (root mean squares; 3 and 6% of that gap). At 15 sites this defect's formation energy at +1 was higher there, by 0.13 eV (9%) on average, for a reason that we haven't traced. From each method's conduction edge, 27 two-electron levels of added O, and of N, F or Cl in an O's place, lay on average 0.60 eV higher in r²SCAN than in the RPA with G₀W₀'s edge, and 0.42 higher in HSE06 (20 and 14% of G₀W₀'s gap). DD-PBE0's and HISS's differed from the RPA's by 2 and 4% of it (root mean squares)."}, "lab_check": {"levels": "No energy or level of this defect in an amorphous film was compared with a measurement, so those and their trends with composition are unchecked. In crystals, the enthalpies of making ZnCl₂, GaCl₃ and InCl₃ from their metals' oxides and Cl₂, with O₂ given off, were compared with measured ones, at 298 K and with r²SCAN's harmonic modes. HSE06's were 0.06 eV off for each Cl (a root mean square; 25% of these small enthalpies), within our bar of 0.2 eV, r²SCAN's 28%, DD-PBE0's 24% and HISS's 9%. HSE06's changes between metals were off by 12% of the measured changes, within our bar of 50%. None has dispersion, which would lower these open crystals, so errors may cancel there. HSE06's gap of amorphous InGaZnO₄ is 21% under measured ones, and DD-PBE0's and HISS's are 8 to 9% over."}, "density_g/cm³": 6.03, "sites": "7 in 7 cells, each an O that was chosen at random, apart from its cell's others", "of_which_had_their_hops_searched,_and_so_could_settle_lower": 7, "mean_gap_eV": {"r²SCAN": 0.94, "HSE06": 2.06, "DD-PBE0": 2.76, "HISS": 2.94, "HSE06, relaxed": 2.1}, "sites_with_a_form_from_r²SCAN's_search,_by_charge": {"+1": 7, "−1": 4}, "sites_with_no_trap_for_further_electrons_at_the_defect_in_r²SCAN,_which_alone_searched_them": 3, "sites_with_both_even_charges,_by_the_stablest_at_the_conduction_edge": {"r²SCAN": {"+1": 4}, "HSE06": {"+1": 4}, "DD-PBE0": {"+1": 4}, "HISS": {"+1": 4}, "HSE06, relaxed": {"+1": 4}}, "the formation energy at charge +1, in eV": {"sites": 7, "mean": {"r²SCAN": 1.04, "HSE06": 1.35, "DD-PBE0": 1.65, "HISS": 1.74, "HSE06, relaxed": 1.37}, "standard_deviation": {"r²SCAN": 0.48, "HSE06": 0.47, "DD-PBE0": 0.47, "HISS": 0.49, "HSE06, relaxed": 0.48}, "least": {"r²SCAN": 0.18, "HSE06": 0.47, "DD-PBE0": 0.77, "HISS": 0.85, "HSE06, relaxed": 0.49}, "most": {"r²SCAN": 1.62, "HSE06": 1.91, "DD-PBE0": 2.21, "HISS": 2.25, "HSE06, relaxed": 1.93}, "note": "At 3 of the 7 sites r²SCAN found no trap for further electrons at the defect."}, "the Fermi level at which the ion at charge +1 would take two electrons and part into a neutral vacancy and a distant ion, from the conduction edge, in eV": {"sites": 7, "mean": {"r²SCAN": 0.95, "HSE06": 0.79, "DD-PBE0": 0.48, "HISS": 0.54, "HSE06, relaxed": 0.76}, "standard_deviation": {"r²SCAN": 0.25, "HSE06": 0.28, "DD-PBE0": 0.29, "HISS": 0.35, "HSE06, relaxed": 0.29}, "least": {"r²SCAN": 0.54, "HSE06": 0.36, "DD-PBE0": 0.05, "HISS": 0.04, "HSE06, relaxed": 0.33}, "most": {"r²SCAN": 1.27, "HSE06": 1.21, "DD-PBE0": 0.91, "HISS": 1.14, "HSE06, relaxed": 1.18}, "note": "At 6 of the 7 the vacancy is shallow in r²SCAN."}, "the energy of filling the same site's vacancy from ½Cl₂, from charge 0 to +1, with electrons at the conduction edge, in eV": {"sites": 7, "mean": {"r²SCAN": -2.43, "HSE06": -1.96, "DD-PBE0": -1.69, "HISS": -2.08, "HSE06, relaxed": -1.93}, "standard_deviation": {"r²SCAN": 0.54, "HSE06": 0.6, "DD-PBE0": 0.6, "HISS": 0.71, "HSE06, relaxed": 0.6}, "least": {"r²SCAN": -3.2, "HSE06": -2.74, "DD-PBE0": -2.47, "HISS": -3.11, "HSE06, relaxed": -2.72}, "most": {"r²SCAN": -1.85, "HSE06": -1.26, "DD-PBE0": -0.99, "HISS": -1.27, "HSE06, relaxed": -1.24}}, "the energy of filling the same site's vacancy from ½Cl₂, from charge +2 to +1, with electrons at the conduction edge, in eV": {"sites": 6, "mean": {"r²SCAN": -1.45, "HSE06": -1.37, "DD-PBE0": -1.71, "HISS": -2.08, "HSE06, relaxed": -1.38}, "standard_deviation": {"r²SCAN": 0.7, "HSE06": 0.72, "DD-PBE0": 0.72, "HISS": 0.84, "HSE06, relaxed": 0.72}, "least": {"r²SCAN": -2.37, "HSE06": -2.27, "DD-PBE0": -2.61, "HISS": -3.06, "HSE06, relaxed": -2.29}, "most": {"r²SCAN": -0.8, "HSE06": -0.69, "DD-PBE0": -1.02, "HISS": -1.34, "HSE06, relaxed": -0.71}}, "the level (+1/−1) from the conduction edge, in eV": {"sites": 4, "mean": {"r²SCAN": 1.48, "HSE06": 1.33, "DD-PBE0": 1.03, "HISS": 1.09, "HSE06, relaxed": 1.29}, "standard_deviation": {"r²SCAN": 0.43, "HSE06": 0.42, "DD-PBE0": 0.42, "HISS": 0.41, "HSE06, relaxed": 0.42}, "least": {"r²SCAN": 0.83, "HSE06": 0.71, "DD-PBE0": 0.4, "HISS": 0.49, "HSE06, relaxed": 0.66}, "most": {"r²SCAN": 1.72, "HSE06": 1.59, "DD-PBE0": 1.3, "HISS": 1.38, "HSE06, relaxed": 1.55}, "note": "It leaves out the 3 at which r²SCAN found no trap. At 4 of the 4 the trap is shallow in r²SCAN, and a larger cell may not hold it."}, "the formation energy at charge −1, in eV": {"sites": 4, "mean": {"r²SCAN": 4.14, "HSE06": 4.16, "DD-PBE0": 3.85, "HISS": 4.02, "HSE06, relaxed": 4.11}, "standard_deviation": {"r²SCAN": 0.83, "HSE06": 0.81, "DD-PBE0": 0.81, "HISS": 0.76, "HSE06, relaxed": 0.81}, "least": {"r²SCAN": 3.03, "HSE06": 3.05, "DD-PBE0": 2.75, "HISS": 2.97, "HSE06, relaxed": 3.0}, "most": {"r²SCAN": 5.02, "HSE06": 4.94, "DD-PBE0": 4.63, "HISS": 4.62, "HSE06, relaxed": 4.91}, "note": "Those that have it needn't be typical. At 3 of the 7 sites r²SCAN found no trap for further electrons at the defect. At 4 of the 4 the trap is shallow in r²SCAN, and a larger cell may not hold it."}}